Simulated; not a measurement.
{"formula": "LaTa7O19", "space_group": "P-6c2", "property": "refractive index and optical absorption", "method": {"name": "r²SCAN by independent particles, moved to HSE06's gap, without excitons, local fields, phonons or spin–orbit coupling", "program": "dft", "known_error": "In our tests on 54 crystals with direct gaps over 1.2 eV, it missed the refractive index measured below the gap by 3% on average, while Abbe numbers were about a quarter too high, and absorption near the edge was often only half the measured."}, "notes": ["r²SCAN misplaces the f levels of La, so the transitions from or to them are unreliable.", "The onsets share the error of HSE06's gap. In our tests on 35 oxides of early transition metals to which it gave over 4 eV, HSE06's gap was always wider than the measured one, mostly an edge of absorption, by 1.0 eV on average.", "The remaining notes are on the crystal's structure and ground state.", "In a wide-gap oxide of Ti, V, Nb, Ta, Mo or W, the gap in r²SCAN is typically 0 to 15% below the measured edge of absorption, by our tests.", "With spin–orbit coupling a gap in r²SCAN is usually too narrow, so it needn't be nearer the real one than the gap without."], "caution": "Some of these results are doubtful; see the notes after them.", "values": {"refractive_index_at_long_wavelengths": 2.16, "electronic_permittivity": 4.67, "refractive_index_at_589_nm": 2.22, "refractive_index_at_589_nm_by_polarisation": {"across c": 2.19, "along c": 2.27}, "birefringence_at_long_wavelengths": 0.066, "birefringence_at_589_nm": 0.076, "abbe_number": 29, "onset_of_direct_absorption_at_1_per_μm_eV": 4.99, "onset_above_band_gap_eV": 0.27, "onset_of_direct_absorption_at_10_per_μm_eV": 5.24, "direct_absorption_at_589_nm_per_μm": 0, "efficiency_of_an_ideal_solar_cell_0.5_μm_thick_by_direct_absorption_percent": 0.0}, "structure": {"cell": {"a": 6.243, "c": 20.029}, "sites": [["La", "2a", 0, 0, 0], ["Ta", "2c", "1/3", "2/3", 0], ["Ta", "12l", 0.0265, 0.3351, 0.1563], ["O", "4g", 0, 0, 0.1327], ["O", "4h", "1/3", "2/3", 0.1681], ["O", "6k", 0.0425, 0.2905, 0.25], ["O", "12l", 0.0977, 0.3888, 0.0575], ["O", "12l", 0.4206, 0.0877, 0.6538]], "relaxed_in": "r²SCAN", "starting_structure": "a calculated one from the Materials Project"}, "ground_state": {"method": "r²SCAN", "program": "dft", "energy_above_hull_meV_per_atom": 0, "magnetic_order": "none"}, "notes_on_the_results": {"notes": ["Every transition is moved up by 1.04 eV, which makes the least direct gap 4.73 eV, as in HSE06. That is also its band gap, to within 0.02 eV.", "The transition across r²SCAN's least direct gap, at K, is forbidden or nearly so: its Kane energy 2|p|²/m is under 0.01 eV. The first transition at that point whose mean Kane energy is 1 eV or more lies 0.84 eV higher.", "Some polarisation reaches 1 per μm at 4.81 eV, and at 5.10 eV all of them do, a spread of 0.29 eV. By axis, it is first reached at 5.10 eV across c and 4.81 eV along c. In between, the strongest absorption falls back to 1.7 per μm, at 4.96 eV.", "Up to 12 eV, the mean ε₂, smoothed, has peaks of 7.5 at 7.0 eV and 4.4 at 9.3 eV.", "Spin–orbit coupling, which is left out, narrows the least direct gap by 0.09 eV, and may move the onsets by as much.", "The remaining notes are on the crystal's structure and ground state.", "The ground state's band edges weren't searched for again with spin–orbit coupling, so its gap with that may be too wide."]}, "run_times": {"this_property": ["HSE06 single point with band energies (54 atoms, 9 k-points, bands at 1 k-point): 59 s on 16 vCPUs (AMD EPYC).", "r²SCAN single point with independent-particle optics, 2 runs (54 atoms, 50 k-points): 43 s (1 k-point for the optics, 183 empty bands) and 20 min (244 empty bands) on 16 vCPUs (AMD EPYC).", "Together these used 5.8 vCPU-hours."]}}